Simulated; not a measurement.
{"series": "Crystals in F-43m with 1 Al, 1+1 Li and 1 X in the primitive cell: Hall coefficients", "what_changes": "the element X, and at times its site or the structure's type", "about": "These values are gathered from the members' own records, and the series may have further members that aren't given here. A pair of members is compared in the methods that have both. The methods disagree on it if two put it in opposite orders, each by more than any stated margin, and it's otherwise too close to tell if one is within that margin. Signs are counted likewise. A percentage is null where the mean size is within the margin. Agreement between methods doesn't show that they're right.", "quantities": [{"quantity": "the mean weak-field Hall coefficient at 295 K, for equal mean free paths, in 1e-10 m³/C", "methods_and_checks": ["Plane-wave PAW DFT, on perfect crystals at zero pressure, some of which may really be disordered, or stable only at another pressure or temperature. The main method is r²SCAN. Every method takes the main one's 0 K lattice. The transport is semiclassical, and the scattering isn't calculated: all states are assumed to have equal paths. The mean is a third of the Hall tensor's trace, and is negative for electrons. Our Hall coefficients missed their lab check, which was fixed beforehand for equal paths. In 15 nonmagnetic compounds at room temperature, two of them silicides and none an aluminide, the main method's differed from the measured ones by a median 59%, with one sign wrong, and 5 of 14 elements' signs were wrong too. For equal times the compounds' differed by 57%, with no sign wrong. With the phonons' own scattering they differed by 39%, with no sign wrong, in the 14 that gave a value. Most of the measurements are of films or were read off figures, and three doubtful ones were left out. Other studies of three of our worst misses, which we looked for only afterwards, differ from those used by up to tenfold and lie nearer to ours, so these figures may overstate our errors up to twofold."], "members": [{"member": "Li2RhAl (F-43m)", "note": "In HSE06 the program warned of a possible lower state, with a gap or unpaired spins, though true metals can get that warning too. None was searched for. The mean Hall coefficient's sign depends on the scattering: r²SCAN's for equal paths is the opposite of that for equal times and the phonons' own scattering in r²SCAN, PBEsol and RPBE, and so may be wrong. In r²SCAN its bands' parts of the mean Hall coefficient for equal paths nearly cancel, so unequal scattering could change even its sign.", "r²SCAN": -0.237, "PBEsol": -0.244, "LAK": -0.21, "HSE06": -0.194, "r²SCAN with spin–orbit coupling": -0.234}, {"member": "Li2PdAl (F-43m)", "note": "The mean Hall coefficient's sign depends on the scattering: r²SCAN's for equal paths is the opposite of that for equal times and the phonons' own scattering in r²SCAN, PBEsol and RPBE, and so may be wrong. In r²SCAN its bands' parts of the mean Hall coefficient for equal paths nearly cancel, so unequal scattering could change even its sign.", "r²SCAN": -0.061, "PBEsol": -0.066, "LAK": -0.045, "HSE06": -0.042, "r²SCAN with spin–orbit coupling": -0.067}, {"member": "Li2AgAl (F-43m)", "note": "In HSE06 the program warned of a possible lower state, with a gap or unpaired spins, though true metals can get that warning too. None was searched for.", "r²SCAN": 0.615, "PBEsol": 0.611, "LAK": 0.624, "HSE06": 0.616, "r²SCAN with spin–orbit coupling": 0.613}], "agreement": {"margin": 0.05, "all methods": {"on_each_member's_sign": {"agree": 2, "disagree": 0, "too_close_to_tell": 1}, "on_each_pair's_order": {"agree": 3, "disagree": 0}}, "PBEsol against r²SCAN": {"on_each_member's_sign": {"agree": 3, "disagree": 0}, "on_each_pair's_order": {"agree": 3, "disagree": 0}, "mean_difference": -0.00533, "mean_absolute_difference_as_percent_of_the_mean_size": 1.8, "mean_absolute_difference_in_changes_between_members_as_percent_of_their_mean_size": 0.4}, "LAK against r²SCAN": {"on_each_member's_sign": {"agree": 2, "disagree": 0, "too_close_to_tell": 1}, "on_each_pair's_order": {"agree": 3, "disagree": 0}, "mean_difference": 0.0173, "mean_absolute_difference_as_percent_of_the_mean_size": 5.7, "mean_absolute_difference_in_changes_between_members_as_percent_of_their_mean_size": 2.1}, "HSE06 against r²SCAN": {"on_each_member's_sign": {"agree": 2, "disagree": 0, "too_close_to_tell": 1}, "on_each_pair's_order": {"agree": 3, "disagree": 0}, "mean_difference": 0.021, "mean_absolute_difference_as_percent_of_the_mean_size": 6.9, "mean_absolute_difference_in_changes_between_members_as_percent_of_their_mean_size": 4.9}, "r²SCAN with spin–orbit coupling against r²SCAN": {"on_each_member's_sign": {"agree": 3, "disagree": 0}, "on_each_pair's_order": {"agree": 3, "disagree": 0}, "mean_difference": -0.00167, "mean_absolute_difference_as_percent_of_the_mean_size": 1.2, "mean_absolute_difference_in_changes_between_members_as_percent_of_their_mean_size": 1.1}}}, {"quantity": "the mean weak-field Hall coefficient at 295 K, for equal relaxation times, in 1e-10 m³/C", "methods_and_checks": ["Plane-wave PAW DFT, on perfect crystals at zero pressure, some of which may really be disordered, or stable only at another pressure or temperature. The main method is r²SCAN. Every method takes the main one's 0 K lattice. The transport is semiclassical, and the scattering isn't calculated: all states are assumed to have equal times. The mean is a third of the Hall tensor's trace, and is negative for electrons. Our Hall coefficients missed their lab check, which was fixed beforehand for equal paths. In 15 nonmagnetic compounds at room temperature, two of them silicides and none an aluminide, the main method's differed from the measured ones by a median 59%, with one sign wrong, and 5 of 14 elements' signs were wrong too. For equal times the compounds' differed by 57%, with no sign wrong. With the phonons' own scattering they differed by 39%, with no sign wrong, in the 14 that gave a value. Most of the measurements are of films or were read off figures, and three doubtful ones were left out. Other studies of three of our worst misses, which we looked for only afterwards, differ from those used by up to tenfold and lie nearer to ours, so these figures may overstate our errors up to twofold."], "members": [{"member": "Li2RhAl (F-43m)", "note": "In HSE06 the program warned of a possible lower state, with a gap or unpaired spins, though true metals can get that warning too. None was searched for. The mean Hall coefficient's sign depends on the scattering: r²SCAN's for equal paths is the opposite of that for equal times and the phonons' own scattering in r²SCAN, PBEsol and RPBE, and so may be wrong. In r²SCAN its bands' parts of the mean Hall coefficient for equal paths nearly cancel, so unequal scattering could change even its sign.", "r²SCAN": 0.145, "PBEsol": 0.129, "LAK": 0.028, "HSE06": 0.1, "r²SCAN with spin–orbit coupling": 0.128}, {"member": "Li2PdAl (F-43m)", "note": "The mean Hall coefficient's sign depends on the scattering: r²SCAN's for equal paths is the opposite of that for equal times and the phonons' own scattering in r²SCAN, PBEsol and RPBE, and so may be wrong. In r²SCAN its bands' parts of the mean Hall coefficient for equal paths nearly cancel, so unequal scattering could change even its sign.", "r²SCAN": 0.482, "PBEsol": 0.489, "LAK": 0.416, "HSE06": 0.423, "r²SCAN with spin–orbit coupling": 0.478}, {"member": "Li2AgAl (F-43m)", "note": "In HSE06 the program warned of a possible lower state, with a gap or unpaired spins, though true metals can get that warning too. None was searched for.", "r²SCAN": 0.738, "PBEsol": 0.767, "LAK": 0.675, "HSE06": 0.7, "r²SCAN with spin–orbit coupling": 0.737}], "agreement": {"margin": 0.05, "all methods": {"on_each_member's_sign": {"agree": 2, "disagree": 0, "too_close_to_tell": 1}, "on_each_pair's_order": {"agree": 3, "disagree": 0}}, "PBEsol against r²SCAN": {"on_each_member's_sign": {"agree": 3, "disagree": 0}, "on_each_pair's_order": {"agree": 3, "disagree": 0}, "mean_difference": 0.00667, "mean_absolute_difference_as_percent_of_the_mean_size": 3.8, "mean_absolute_difference_in_changes_between_members_as_percent_of_their_mean_size": 7.6}, "LAK against r²SCAN": {"on_each_member's_sign": {"agree": 2, "disagree": 0, "too_close_to_tell": 1}, "on_each_pair's_order": {"agree": 3, "disagree": 0}, "mean_difference": -0.082, "mean_absolute_difference_as_percent_of_the_mean_size": 18.0, "mean_absolute_difference_in_changes_between_members_as_percent_of_their_mean_size": 9.1}, "HSE06 against r²SCAN": {"on_each_member's_sign": {"agree": 3, "disagree": 0}, "on_each_pair's_order": {"agree": 3, "disagree": 0}, "mean_difference": -0.0473, "mean_absolute_difference_as_percent_of_the_mean_size": 10.4, "mean_absolute_difference_in_changes_between_members_as_percent_of_their_mean_size": 3.5}, "r²SCAN with spin–orbit coupling against r²SCAN": {"on_each_member's_sign": {"agree": 3, "disagree": 0}, "on_each_pair's_order": {"agree": 3, "disagree": 0}, "mean_difference": -0.00733, "mean_absolute_difference_as_percent_of_the_mean_size": 1.6, "mean_absolute_difference_in_changes_between_members_as_percent_of_their_mean_size": 2.7}}}, {"quantity": "the mean weak-field Hall coefficient at 295 K, for the phonons' own scattering, in 1e-10 m³/C", "methods_and_checks": ["Plane-wave PAW DFT, on perfect crystals at zero pressure, some of which may really be disordered, or stable only at another pressure or temperature. The main method is r²SCAN. The linearised Boltzmann equation was solved at 295 K, at each functional's own 0 K lattice and without spin–orbit coupling, with harmonic phonons and their couplings from density-functional perturbation theory. It leaves out thermal expansion, anharmonicity, defects and all other scattering. The mean is a third of the Hall tensor's trace, and is negative for electrons. Our Hall coefficients missed their lab check, which was fixed beforehand for equal paths. In 15 nonmagnetic compounds at room temperature, two of them silicides and none an aluminide, the main method's differed from the measured ones by a median 59%, with one sign wrong, and 5 of 14 elements' signs were wrong too. For equal times the compounds' differed by 57%, with no sign wrong. With the phonons' own scattering they differed by 39%, with no sign wrong, in the 14 that gave a value. Most of the measurements are of films or were read off figures, and three doubtful ones were left out. Other studies of three of our worst misses, which we looked for only afterwards, differ from those used by up to tenfold and lie nearer to ours, so these figures may overstate our errors up to twofold."], "members": [{"member": "Li2RhAl (F-43m)", "note": "In HSE06 the program warned of a possible lower state, with a gap or unpaired spins, though true metals can get that warning too. None was searched for.", "r²SCAN": 0.411, "PBEsol": 0.361, "RPBE": 0.476}, {"member": "Li2PdAl (F-43m)", "r²SCAN": 0.648, "PBEsol": 0.607, "RPBE": 0.755}, {"member": "Li2AgAl (F-43m)", "note": "In HSE06 the program warned of a possible lower state, with a gap or unpaired spins, though true metals can get that warning too. None was searched for.", "r²SCAN": 0.911, "PBEsol": 0.894, "RPBE": 1.09}], "agreement": {"margin": 0.05, "all methods": {"on_each_member's_sign": {"agree": 3, "disagree": 0}, "on_each_pair's_order": {"agree": 3, "disagree": 0}}, "PBEsol against r²SCAN": {"on_each_member's_sign": {"agree": 3, "disagree": 0}, "on_each_pair's_order": {"agree": 3, "disagree": 0}, "mean_difference": -0.036, "mean_absolute_difference_as_percent_of_the_mean_size": 5.5, "mean_absolute_difference_in_changes_between_members_as_percent_of_their_mean_size": 6.6}, "RPBE against r²SCAN": {"on_each_member's_sign": {"agree": 3, "disagree": 0}, "on_each_pair's_order": {"agree": 3, "disagree": 0}, "mean_difference": 0.117, "mean_absolute_difference_as_percent_of_the_mean_size": 17.8, "mean_absolute_difference_in_changes_between_members_as_percent_of_their_mean_size": 22.8}}}, {"quantity": "the transverse magnetoresistance at 295 K, in 10 T and for a path of 10 nm, in %", "methods_and_checks": ["Plane-wave PAW DFT, on perfect crystals at zero pressure, some of which may really be disordered, or stable only at another pressure or temperature. The main method is r²SCAN. Every method takes the main one's 0 K lattice. The transport is semiclassical, and the scattering isn't calculated: all states are assumed to have equal paths. It's a mean over three axes at right angles, and has no lab check."], "members": [{"member": "Li2RhAl (F-43m)", "note": "In HSE06 the program warned of a possible lower state, with a gap or unpaired spins, though true metals can get that warning too. None was searched for.", "r²SCAN": 0.66, "PBEsol": 0.66, "LAK": 0.69, "HSE06": 0.71, "r²SCAN with spin–orbit coupling": 0.62}, {"member": "Li2PdAl (F-43m)", "r²SCAN": 0.44, "PBEsol": 0.44, "LAK": 0.45, "HSE06": 0.46, "r²SCAN with spin–orbit coupling": 0.42}, {"member": "Li2AgAl (F-43m)", "note": "In HSE06 the program warned of a possible lower state, with a gap or unpaired spins, though true metals can get that warning too. None was searched for.", "r²SCAN": 0.47, "PBEsol": 0.47, "LAK": 0.48, "HSE06": 0.48, "r²SCAN with spin–orbit coupling": 0.47}], "agreement": {"margin": 0.01, "all methods": {"on_each_member's_sign": {"agree": 3, "disagree": 0}, "on_each_pair's_order": {"agree": 3, "disagree": 0}}, "PBEsol against r²SCAN": {"on_each_member's_sign": {"agree": 3, "disagree": 0}, "on_each_pair's_order": {"agree": 3, "disagree": 0}, "mean_difference": 0.0, "mean_absolute_difference_as_percent_of_the_mean_size": 0.0, "mean_absolute_difference_in_changes_between_members_as_percent_of_their_mean_size": 0.0}, "LAK against r²SCAN": {"on_each_member's_sign": {"agree": 3, "disagree": 0}, "on_each_pair's_order": {"agree": 3, "disagree": 0}, "mean_difference": 0.0167, "mean_absolute_difference_as_percent_of_the_mean_size": 3.2, "mean_absolute_difference_in_changes_between_members_as_percent_of_their_mean_size": 9.1}, "HSE06 against r²SCAN": {"on_each_member's_sign": {"agree": 3, "disagree": 0}, "on_each_pair's_order": {"agree": 3, "disagree": 0}, "mean_difference": 0.0267, "mean_absolute_difference_as_percent_of_the_mean_size": 5.1, "mean_absolute_difference_in_changes_between_members_as_percent_of_their_mean_size": 18.2}, "r²SCAN with spin–orbit coupling against r²SCAN": {"on_each_member's_sign": {"agree": 3, "disagree": 0}, "on_each_pair's_order": {"agree": 3, "disagree": 0}, "mean_difference": -0.02, "mean_absolute_difference_as_percent_of_the_mean_size": 3.8, "mean_absolute_difference_in_changes_between_members_as_percent_of_their_mean_size": 18.2}}}]}